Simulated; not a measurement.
{"formula": "SrNbSbO6", "space_group": "P-31c", "property": "orbital make-up of the electronic states", "method": {"name": "r²SCAN, with Löwdin's projections of the states", "program": "our DFT code", "known_error": "In our tests on 61 crystals, our DFT code and VASP agreed within 0.05 eV on a centre and 1 point on a share nine times in ten, but another choice of orbitals often changes a share by 10 to 60% of itself, and typically moves a centre by 0.1 eV, or by 0.3 for an early metal's d and 0.7 for a metal's p."}, "notes": ["Our DFT code projects the states on free atoms' orbitals, made orthogonal by Löwdin's method, and our own script averages over energy, so counts and shares are approximate.", "A shell's centre is the mean energy of the middle 80% of its filled states, over all its element's atoms, and its marks are the means around their 10% and 90% points. Its count includes its share of the bonds, so a formally empty shell has one too.", "What a shell has below the lowest energy that is counted, as in the 2s bands of N, O and F, is left out, so its count can be short.", "Energies are from the valence-band top, and states are counted down to −12 eV, or −17 for Sb 5s. A shell may have gaps between its marks, so its centre is a mean and needn't be a level. Weight in a distant band can pull a mark far out, and the centre too.", "The shares of the highest filled and the lowest empty state are means over any states that are degenerate with them. Those within 0.3 eV can differ, since a flatter band nearby can outweigh that state.", "The rest of the states lies in shells that aren't named, such as most elements' outer s, or in no orbital, as between the atoms. Most metals' empty p shells aren't projected on, so their neighbours' counts and shares take in part of that weight.", "The empty d shell of Sr is projected on for the shares, and not for the counts.", "The d shell of Sr is wide enough to take in part of the neighbours' states, so its weight in the filled states can be too high.", "These states are calculated without spin–orbit coupling, which would split Sb 5p.", "The remaining notes are on the crystal's structure and ground state.", "In a wide-gap oxide of Ti, V, Nb, Ta, Mo or W, the gap in r²SCAN is typically 0 to 15% below the measured edge of absorption, by our tests."], "values": {"filled_shells": {"Nb 4d": {"electrons_per_atom": 2.5, "centre_eV": -3.09, "lower_mark_eV": -4.6, "upper_mark_eV": -1.3}, "Sb 5s": {"electrons_per_atom": 0.7, "centre_eV": -7.04, "lower_mark_eV": -7.2, "upper_mark_eV": -5.4}, "Sb 5p": {"electrons_per_atom": 1.0, "centre_eV": -4.02, "lower_mark_eV": -4.5, "upper_mark_eV": -2.1}, "O 2p": {"electrons_per_atom": 5.0, "centre_eV": -1.68, "lower_mark_eV": -4.3, "upper_mark_eV": -0.3}}, "shares_within_0.3_eV_of_the_valence_band_top_percent": {"O 2p": 97, "Sr 4d": 1, "Nb 4d": 1, "the rest": 2}, "shares_within_0.3_eV_of_the_conduction_band_bottom_percent": {"Nb 4d": 55, "Sb 5s": 17, "O 2p": 16, "Sr 4d": 1, "the rest": 10}, "shares_of_the_highest_filled_state_percent": {"O 2p": 97, "the rest": 2}, "shares_of_the_lowest_empty_state_percent": {"Nb 4d": 54, "Sb 5s": 19, "O 2p": 15, "the rest": 13}}, "structure": {"cell": {"a": 5.332, "c": 10.628}, "sites": [["Sr", "2b", 0, 0, 0], ["Nb", "2c", "1/3", "2/3", 0.25], ["Sb", "2d", "2/3", "1/3", 0.25], ["O", "12i", 0.0014, 0.3825, 0.6467]], "relaxed_in": "r²SCAN", "starting_structure": "a calculated one from the Alexandria database"}, "ground_state": {"method": "r²SCAN", "program": "our DFT code", "energy_above_hull_meV_per_atom": 58, "magnetic_order": "none"}, "run_times": {"this_property": ["Our DFT code, r²SCAN single point with density of states, 2 runs (18 atoms, 108 k-points, 864-point k-mesh for the density of states): 20 s each on 16 vCPUs (AMD EPYC).", "Of these, the runs added for the analysis of the shells (methods run: r²SCAN) used 5.3 vCPU-minutes.", "Of these, the runs added for the analysis of the band edges (methods run: r²SCAN) used 5.3 vCPU-minutes.", "A calculation may also rest on runs that weren't added for it."]}}